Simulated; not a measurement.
{"formula": "Sr2InGaO5", "space_group": "Cmc2_1", "property": "orbital make-up of the electronic states", "method": {"name": "r²SCAN, with Löwdin's projections of the states", "program": "our DFT code", "known_error": "In our tests on 61 crystals, our DFT code and VASP agreed within 0.05 eV on a centre and 1 point on a share nine times in ten, but another choice of orbitals often changes a share by 10 to 60% of itself, and typically moves a centre by 0.1 eV, or by 0.3 for an early metal's d and 0.7 for a metal's p."}, "notes": ["Our DFT code projects the states on free atoms' orbitals, made orthogonal by Löwdin's method, and our own script averages over energy, so counts and shares are approximate.", "A shell's centre is the mean energy of the middle 80% of its filled states, over all its element's atoms, and its marks are the means around their 10% and 90% points. Its count includes its share of the bonds, so a formally empty shell has one too.", "What a shell has below the lowest energy that is counted, as in the 2s bands of N, O and F, is left out, so its count can be short.", "Energies are from the valence-band top, and states are counted down to −12 eV, or −17 for In 5s and Ga 4s. A shell may have gaps between its marks, so its centre is a mean and needn't be a level. Weight in a distant band can pull a mark far out, and the centre too.", "The shares of the highest filled and the lowest empty state are means over any states that are degenerate with them. Those within 0.3 eV can differ, since a flatter band nearby can outweigh that state.", "The empty d shell of Sr is projected on for the shares, and not for the counts.", "The d shell of Sr is wide enough to take in part of the neighbours' states, so its weight in the filled states can be too high.", "These states are calculated without spin–orbit coupling, which would split In 5p.", "The remaining notes are on the crystal's structure and ground state.", "The gap in r²SCAN is typically 20 to 30% too narrow, by our tests."], "caution": "Some of these results are doubtful; see the notes after them.", "values": {"filled_shells": {"In 5s": {"electrons_per_atom": 0.6, "centre_eV": -4.43, "lower_mark_eV": -5.5, "upper_mark_eV": -3.1}, "In 5p": {"electrons_per_atom": 0.7, "centre_eV": -2.56, "lower_mark_eV": -3.9, "upper_mark_eV": -1.4}, "Ga 4s": {"electrons_per_atom": 0.5, "centre_eV": -5.38, "lower_mark_eV": -6.7, "upper_mark_eV": -3.8}, "Ga 4p": {"electrons_per_atom": 0.8, "centre_eV": -3.08, "lower_mark_eV": -4.5, "upper_mark_eV": -1.7}, "O 2p": {"electrons_per_atom": 5.1, "centre_eV": -1.6, "lower_mark_eV": -4.0, "upper_mark_eV": -0.4}}, "shares_within_0.3_eV_of_the_valence_band_top_percent": {"O 2p": 93, "Sr 4d": 3, "the rest": 4}, "shares_within_0.3_eV_of_the_conduction_band_bottom_percent": {"In 5s": 15, "O 2p": 14, "Ga 4s": 12, "Ga 4p": 3, "Sr 4d": 2, "In 5p": 1, "the rest": 53}, "shares_of_the_highest_filled_state_percent": {"O 2p": 94, "Sr 4d": 3, "the rest": 3}, "shares_of_the_lowest_empty_state_percent": {"In 5s": 15, "Ga 4s": 12, "O 2p": 10, "Ga 4p": 3, "Sr 4d": 2, "the rest": 58}}, "structure": {"cell": {"a": 3.286, "b": 14.198, "c": 10.529}, "sites": [["Sr", "4a", 0, 0.1184, 0], ["Sr", "4a", 0, 0.1324, 0.4251], ["In", "4a", 0, 0.2177, 0.7047], ["Ga", "4a", 0, 0.4948, 0.2376], ["O", "4a", 0, 0.0539, 0.6758], ["O", "4a", 0, 0.2868, 0.0685], ["O", "4a", 0, 0.2955, 0.3385], ["O", "4a", 0, 0.3764, 0.6962], ["O", "4a", 0, 0.5002, 0.9121]], "relaxed_in": "r²SCAN", "starting_structure": "a calculated one from the Alexandria database"}, "ground_state": {"method": "r²SCAN", "program": "our DFT code", "energy_above_hull_meV_per_atom": 21, "magnetic_order": "none"}, "notes_on_the_results": {"notes": ["The rest of the states lies in shells that aren't named, such as most elements' outer s, or in no orbital, as between the atoms. At the conduction-band bottom it is so large that the named shells are a poor description. Most metals' empty p shells aren't projected on, so their neighbours' counts and shares take in part of that weight."]}, "run_times": {"this_property": ["Our DFT code, r²SCAN single point with density of states, 2 runs (18 atoms, 192 k-points, 1,734-point k-mesh for the density of states): 92 s to 1.9 min each on 16 vCPUs (AMD EPYC).", "Of these, the runs added for the analysis of the shells (methods run: r²SCAN) used 25 vCPU-minutes.", "Of these, the runs added for the analysis of the band edges (methods run: r²SCAN) used 31 vCPU-minutes.", "A calculation may also rest on runs that weren't added for it."]}}